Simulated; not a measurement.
{"formula": "Nb5Si3", "space_group": "I4/mcm", "property": "relaxed structure and ground state", "method": {"name": "OFR2", "program": "VASP 6.6.1", "in_general": "The crystal is relaxed with density functional theory in VASP, a plane-wave PAW code, using OFR2, a meta-GGA functional that takes the density's Laplacian in place of the orbitals' kinetic energy, with spin. DFT starts from a learned potential's guess (PET-MAD or PET-OMat) where that lies near the starting structure, and from the starting structure too where the guess goes far. A few collinear magnetic orders are tried wherever a moment survives, and the relaxation keeps the starting symmetry unless such an order lowers it. All this is at 0 K, for perfectly ordered crystals, without zero-point energy, spin–orbit coupling, a Hubbard U or long-range dispersion forces. VASP gives the energies, forces and stresses, and our own optimiser moves the atoms and the cell, with the stress corrected for the finite cutoff. In our tests 14 of 17 magnets with up to four atoms gave a result, for 4 to 38 core-hours each, and most larger ones hadn't after three hours on 16 CPUs. Its stress missed its energy's slope by enough to move the volumes of elemental H, Mn and Fe by 4 to 5%, and its forces on Zr were noisy by up to 0.08 eV/Å. Two elements that it doesn't take here converged in it to energies that seem too low by over 0.1 eV per atom, and a compound could do the same.", "caveats": ["In our tests this functional took one or more elements, which it isn't run on, to energies that seem too low by over 0.1 eV per atom. A compound could do the same."]}, "structure": {"cell": {"a": 6.565, "c": 11.848}, "sites": [["Nb", "4c", 0, 0, 0], ["Nb", "16l", 0.166, 0.666, 0.1492], ["Si", "4a", 0, 0, 0.25], ["Si", "8h", 0.3709, 0.8709, 0]], "relaxed_in": "OFR2", "starting_structure": "a measured one from the Crystallography Open Database", "before_relaxation": {"space_group": "I4/mcm", "cell": {"a": 6.57, "c": 11.884}, "sites": [["Nb", "4c", 0, 0, 0], ["Nb", "16l", 0.166, 0.666, 0.15], ["Si", "4a", 0, 0, 0.25], ["Si", "8h", 0.375, 0.875, 0]]}}, "values": {"volume_Å3_per_atom": 15.96, "density_g_per_cm3": 7.14, "formation_energy_eV_per_atom": -0.691, "band_gap_eV": 0.0, "magnetic_order": "none"}, "measured": ["Measured at an unlisted temperature: a = 6.570 Å and c = 11.884 Å (Monatshefte für Chemie 86, 859, 1955; COD 1528784). The relaxed volume is 0.5% smaller. In the measured cell, the relaxed fractional coordinates put every atom within 0.04 Å of its measured place. One Si atom's nearest Si in the measured crystal lies at 2.32 Å, and in the relaxed one those two lie 2.40 Å apart. Either the calculation or the measurement may be at fault, since published coordinates are often much less sure than the cell."], "notes_on_the_results": {"notes": ["Relaxed Nb₅Si₃: space group I4/mcm, 16 atoms in the primitive cell, 15.96 Å³ per atom, 7.14 g/cm³", "Neighbours: Nb1 has 6 Si (4 at 2.58 and 2 at 2.96 Å) and 8 Nb at 3.02 Å. Nb2 has 5 Si (1 at 2.60, 2 at 2.63 and 2 at 2.72 Å) and 11 Nb at 2.85 to 3.53 Å. Si1 has 10 Nb (8 at 2.72 and 2 at 2.96 Å). Si2 has 1 Si at 2.40 Å and 8 Nb (2 at 2.58, 2 at 2.60 and 4 at 2.63 Å).", "Formation energy: −0.691 eV per atom, from bcc Nb (space group Im-3m) and Si (space group Fd-3m).", "Magnetism: no moments. No lower state came from starting with parallel spins.", "Band gap (OFR2): none, so it is a metal. The density of states at the Fermi level, averaged over about 0.1 eV, is 0.38 per eV per atom."]}, "run_times": {"this_calculation": ["VASP, OFR2 single point, 2 runs (16 atoms, light settings): 15 min (5×5×5 k-mesh) and 41 min (16 k-points, spin-polarised) on 4 vCPUs (AMD EPYC).", "VASP, OFR2 single point, 2 runs (16 atoms): 6.0 min (200 k-points) and 27 min (5×5×5 k-mesh, spin-polarised, light settings) on 16 vCPUs (AMD EPYC).", "The learned potential PET-OMat, finite-difference Hessian to precondition DFT's relaxation, 2 runs (16 atoms): 12 to 13 s each on 4 vCPUs (Intel Xeon).", "VASP, OFR2 relaxation, 2 runs (16 atoms, 3 steps): 7.3 min (75 k-points) and 13 min (200 k-points) on 16 vCPUs.", "VASP, OFR2 single point with band energies (16 atoms, 200 k-points, bands at 61 k-points): 12 min on 16 vCPUs (AMD EPYC).", "Together these used 21 vCPU-hours."]}}